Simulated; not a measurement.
{"step": "SiFI2* → SiI2* + F*", "face": "CsCl-type RuSi(110)", "about": "Part of a network of reactions for the thermal atomic layer deposition of RuSi on itself. The slab was cut from the crystal at rev-vdW-DF2's lattice (a = 2.931 Å), and is 6.3 Å thick, with its lowest 50% of atoms held and Ru and Si outermost. In rev-vdW-DF2 it had the lowest surface energy of 8 endings of 5 low-index faces that aren't polar, each in its smallest cell, at chemical potentials midway between those of the film's equilibria with its two neighbouring solids. In rev-vdW-DF2's tests of this slab with Cl, CO and an adatom, a finer k-mesh than the energies' moved an energy of adsorption by up to 0.03 eV (1.5%), a wider cell (where the site was the same) by 0.02 eV (1.1%), and more held layers by 0.04 eV (2.2%), where the percentages are of those energies' mean size. The film is taken to be this form of the crystal, though it may grow in another, or be amorphous.", "method": "Plane-wave PAW DFT in our DFT code. rev-vdW-DF2 made the structures and vibrations, from starts that learned potentials proposed, and r²SCAN+rVV10, optB88-vdW and RPBE are single points on those structures. optB88-vdW is close kin to rev-vdW-DF2, so their agreement shows little, and RPBE has no dispersion, so it binds large fragments too weakly. A star marks what is adsorbed. Each fragment is alone in its cell on a clean face, where a film that grows is crowded and rough. Energies are electronic, with no zero-point energy unless they say so. The slab is Ru32Si32, with its lowest 32 atoms held, in a cell of 0.97 nm² by 22.5 Å, with a dipole correction. Its k-mesh is 2×2 shifted for structures and 3×3 for energies, which are extrapolated from a Gaussian smearing of 0.2 eV. Each energy had a search for lower electronic states. rev-vdW-DF2's also tested for a magnet, and the other methods have spin only where it found one. Wavenumbers are with the slab held still, so by the reduced mass the stretch of a bond to one of its atoms is too low, by up to about half where that atom is much the lighter. Reactants and products are each at their lowest found, and apart, from runs that aren't among those timed here. Atoms count as bonded within 1.22 times the sum of their covalent radii plus 0.1 Å, and hollows of different stacking aren't told apart.", "search": "The learned potential PET-MAD began 18 scans and 40 guesses with the bonds half made, and refined the lowest, which it also tried at 24 other places. Another learned potential climbed from 32 copies of the lowest tops. DFT tried 3 of the lowest paths, and a lower one may exist. Moves between sites and conformers are taken to be faster than the step. One calculator jumped between all these structures, which is the likely cause of any warning on its trajectory's energy.", "known_errors": ["Against 15 barriers of small molecules on Ru, Rh, Ir and NiAl, derived from measurements (three are those of functionals that match molecular beams, one of them RPBE), the mean absolute error was 0.41 eV (46% of the mean size) in rev-vdW-DF2, 0.50 (55%) in r²SCAN+rVV10, 0.35 (39%) in optB88-vdW and 0.16 (18%) in RPBE. On average rev-vdW-DF2 put the 7 from the gas 0.56 eV (77%) too low, the 5 splittings on the surface 0.29 eV (31%) too low and the 3 recombinations 0.28 eV (22%) too high. In rev-vdW-DF2, 29 differences between them of over 0.2 eV (0.87 on average) were 58% off, and 86% had the right sign. So rev-vdW-DF2 missed our pass mark (0.2 eV and 25%, with differences under 50% off and 85% right in sign). RPBE met it. Trends between faces are barely tested. No measured case had a halogen, a precursor or a large ligand, or was on Mo or a silicide.", "A random 162 steps were searched again on PET-MAD alone, about three times as hard and from another seed. In rev-vdW-DF2 its top was over 0.1 eV lower (about 14% of a typical barrier) in 24, and that much higher in 11. Only 10 of the lower ones were converged saddles that lead to the products, and those were at most 0.5 eV lower.", "As a test of the program alone, VASP made r²SCAN+rVV10 single points on the same structures for 1099 steps of smaller fragments without spin. Its barriers differed from our DFT code's by a mean 0.004 eV (0.6% of their mean size), and by at most 0.03."], "outcome": "The top is a saddle that was converged on DFT's forces, with a negative curvature along its mode. DFT relaxations from its two sides gave the structures before and after it. Those could stop at 0.05 eV/Å, so either may be a shelf and no true minimum.", "top_above_the_reactants_eV": {"rev-vdW-DF2": 1.35, "r²SCAN+rVV10": 1.5, "optB88-vdW": 1.23, "RPBE": 1.18, "range": "0.32 eV, 24% of their mean size (0.27 eV without RPBE)"}, "reaction_energy_eV": {"rev-vdW-DF2": 1.12, "r²SCAN+rVV10": 1.37, "optB88-vdW": 0.97, "RPBE": 1.16, "range": "0.40 eV, 35% of their mean size (0.40 eV without RPBE)", "signs": "agree"}, "rates": {"about": "By transition-state theory, at kT/h over the highest in free energy of the top and the two sides, with no tunnelling, diffusion or count of equivalent paths. Where two fragments meet, a constant is per site, and is to be multiplied by both coverages. The adsorbate's atoms vibrate harmonically on a rigid slab, with imaginary modes and those under 50 cm⁻¹ raised to that, which understates the entropy of what is loosely bound.", "°C": [200, 300, 400], "forward": {"rev-vdW-DF2_zero_point_change_to_the_top_eV": -0.02, "rev-vdW-DF2_prefactor_over_the_top_at_300_°C_per_s": "3.1e+12", "log10_rate_constant_per_s": {"rev-vdW-DF2": [-1.7, 0.8, 2.5], "r²SCAN+rVV10": [-3.3, -0.5, 1.4], "optB88-vdW": [-0.4, 1.9, 3.5], "RPBE": [0.1, 2.3, 3.8], "range": [3.4, 2.8, 2.4], "range_without_RPBE": [2.9, 2.4, 2.1]}}, "backward": {"rev-vdW-DF2_zero_point_change_to_the_top_eV": 0.01, "rev-vdW-DF2_prefactor_over_the_top_at_300_°C_per_s": "9.9e+11", "log10_rate_constant_per_s": {"rev-vdW-DF2": [9.4, 9.9, 10.2], "r²SCAN+rVV10": [10.5, 10.8, 10.9], "optB88-vdW": [9.2, 9.7, 10.0], "RPBE": [11.7, 11.8, 11.8], "range": [2.5, 2.1, 1.8], "range_without_RPBE": [1.3, 1.1, 0.9]}}}, "in_rev-vdW-DF2": {"apart": {"SiFI2*": "Si to 1 Ru; I to 1 Ru (×2)", "F*": "F to 1 Si", "SiI2*": "I to 1 Ru (×2); Si to 1 Ru"}, "along_the_path": {"before": {"eV_against_the_top_on_the_structures_mesh": -1.41, "parting_F1–Si2_Å": 1.61, "bonded": "Si to 1 Ru; I to 1 Ru (×2)"}, "top": {"eV_against_the_top_on_the_structures_mesh": 0.0, "parting_F1–Si2_Å": 2.6, "bonded": "F to 1 Si; Si to 1 Ru; I to 1 Ru"}, "after": {"eV_against_the_top_on_the_structures_mesh": -0.06, "parting_F1–Si2_Å": 3.38, "bonded": "F to 1 Si; Si to 1 Ru and 1 Si; I to 1 Ru"}}, "at_the_top": {"bonds_to_the_slab_Å": {"F1–Si(s)": [1.69], "Si2–Ru(s)": [2.25], "I3–Ru(s)": [2.84]}, "own_bonds_Å": {"Si2–I3": 2.57, "Si2–I4": 2.46}, "bader_charge_e": -0.47, "bader_charges_e": {"F1": -0.88, "Si2": 1.08, "I3": -0.27, "I4": -0.4}, "work_function_eV": {"clean": 5.14, "with_it": 4.75}, "d_band_centre_of_the_bonded_atoms_when_clean_eV": -1.33, "largest_move_of_a_slab_atom_Å": 0.56, "wavenumbers_cm-1": "18i 27 48 55 72 84 114 146 183 294 442 509", "structure_Å": "F1 0.00 0.00 2.23; Si2 1.44 -2.16 2.20; I3 3.14 -0.31 2.76; I4 0.74 -3.18 4.32; Si(s) 0.13 0.01 0.55; Ru(s) 1.07 -2.36 -0.01; Ru(s) 2.74 0.03 -0.03"}}, "run_times": ["a search for a fragment's poses with the learned potential PET-MAD (68 atoms): 222 s on 16 vCPUs (AMD EPYC).", "a search for a step's saddles with the learned potential PET-MAD (68 atoms): 1,106 s on 16 vCPUs (AMD EPYC).", "rev-vdW-DF2 search for a saddle and its ends in our DFT code, with the learned potential PET-MAD choosing the steps, 2 runs (68 atoms): 464 to 995 s each on 16 vCPUs (AMD EPYC, Intel Xeon).", "rev-vdW-DF2 relaxation of a slab in our DFT code (64 atoms): 22 s on 16 vCPUs (AMD EPYC).", "rev-vdW-DF2 single point on a slab in our DFT code, with a search for lower electronic states, 3 runs (64 to 68 atoms): 13 to 448 s each on 16 vCPUs (AMD EPYC, Intel Xeon).", "r²SCAN+rVV10 single point on a slab in our DFT code, with a search for lower electronic states, 2 runs (64 to 68 atoms): 57 to 97 s each on 16 vCPUs (AMD EPYC).", "optB88-vdW single point on a slab in our DFT code, with a search for lower electronic states, 2 runs (64 to 68 atoms): 25 to 27 s each on 16 vCPUs (AMD EPYC).", "RPBE single point on a slab in our DFT code, with a search for lower electronic states, 2 runs (64 to 68 atoms): 15 to 23 s each on 16 vCPUs (AMD EPYC).", "searches for saddles and their ends with a learned potential, and not DFT (68 atoms): 6 s on one shared H100.", "rev-vdW-DF2 force constants of an adsorbate by finite differences in our DFT code (68 atoms): 199 s on 16 vCPUs (AMD EPYC)."]}